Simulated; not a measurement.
{"formula": "Fr3Ce(PO4)2", "space_group": "P-3m1", "property": "effective masses", "method": {"name": "r²SCAN+U without spin–orbit coupling or phonons, as the bare bands' conductivity masses, averaged over each edge's carriers at 300 K", "program": "The DFT code and BoltzTraP2 26.3.1"}, "notes": ["A carrier's mass is the harmonic mean over directions.", "The distance to the next band is the least at one k-point, among the states within 0.1 eV of the edge.", "A density-of-states mass is that of one band with both spins which would hold as many carriers.", "Spin–orbit coupling on its heavy atoms can change the masses markedly.", "The moments are held in their order, which a real crystal may have lost at 300 K. Another order, even of nearly the same energy, can halve or double a heavy mass.", "Values are capped at 50 mₑ. A heavier mass is only rough, and the interpolation's noise can make it far too light.", "These masses can depend strongly on the U, and with the same U two codes differed by a quarter in one of our tests. Real carriers in such a crystal may hop as small polarons, which are left out.", "The remaining notes are on the crystal's structure and ground state.", "Nearly all the compounds of Fr from which the hull is built are copies of like elements' compounds, so a missing competing phase is likelier than usual.", "In our tests on UO₂, CeO₂ and CeF₃, the gap in r²SCAN+U was about 1 to 3 eV too narrow (against the measured gaps in Chen and Kaltsoyannis, J. Phys. Chem. C 126, 11426, 2022; Lukens et al., Chemical Science, 2023; and Itoh et al., Journal of Luminescence, 2009).", "r²SCAN+U can choose the wrong magnetic order, or give one to a crystal that really has none."], "caution": "Some of these results are doubtful; see the notes after them.", "values": {"electron_mass_mₑ": 28, "electron_masses_by_direction_mₑ": {"in the ab plane": 19, "along c": "over 50"}, "electron_density_of_states_mass_mₑ": 14, "effective_density_of_conduction_states_at_300_K_per_cm3": 1.4e+21, "conduction_bottom_at": "L", "distance_to_the_next_conduction_band_of_its_spin_eV": 0.0, "distance_to_the_conduction_bottom_of_the_other_spin_eV": 0.56, "hole_mass_mₑ": "over 50", "hole_masses_by_direction_mₑ": {"in the ab plane": "over 50", "along c": "over 50"}, "hole_density_of_states_mass_mₑ": 25, "effective_density_of_valence_states_at_300_K_per_cm3": 3.1e+21, "valence_top_at": "Γ", "distance_to_the_next_valence_band_of_its_spin_eV": 2.26, "distance_to_the_valence_top_of_the_other_spin_eV": 2.27}, "structure": {"cell": {"a": 5.982, "c": 8.738}, "sites": [["Fr", "1a", 0, 0, 0], ["Fr", "2d", "1/3", "2/3", 0.2324], ["Ce", "1b", 0, 0, 0.5], ["P", "2d", "1/3", "2/3", 0.7119], ["O", "2d", "1/3", "2/3", 0.8864], ["O", "6i", 0.192, 0.808, 0.6513]], "relaxed_in": "r²SCAN+U (U = 1 eV on Ce)", "starting_structure": "a guess, made by putting other elements into another crystal's structure, with its cell estimated from like compounds, by learned potentials and a fit to DFT's volumes"}, "ground_state": {"method": "r²SCAN+U", "program": "dft", "energy_above_hull_meV_per_atom": 0, "magnetic_order": "ferromagnetic", "kind_of_order_is_decided_in_this_method": false}, "notes_on_the_results": {"notes": ["Electrons, whose edge lies at L: 19.1 mₑ in the ab plane and 230 along c, with a harmonic mean of 27.5. Their density-of-states mass, that of one band with both spins which would hold as many carriers as all their valleys do, is 14.4 mₑ. At the edge's own wavevector, the next band of its spin lies 0.10 eV higher. Among the states within 0.1 eV of the edge, that vertical distance falls to zero. The other spin's edge lies about 0.56 eV higher.", "The valence band comes within 0.02 eV of its top at L too.", "Holes, whose edge lies at Γ: 96000 mₑ in the ab plane and 430 along c, with a harmonic mean of 1300. Their band comes within 0.02 eV of that edge at L, where the gap counts as direct. Their density-of-states mass, that of one band with both spins which would hold as many carriers as all their valleys do, is 25.0 mₑ. At the edge's own wavevector, the next band of its spin lies 2.36 eV lower. Among the states within 0.1 eV of the edge, that vertical distance falls to about 2.26 eV. The other spin's edge lies about 2.27 eV lower.", "HSE06 puts the conduction bottom at Γ, so the electrons' masses may differ from these.", "The gap of these bands, 2.20 eV, is well under HSE06's, 4.13, so their edges may be other states than the real ones, or have other shapes.", "The conduction band may be cerium's 4f, which r²SCAN misplaces.", "The remaining notes are on the crystal's structure and ground state.", "The magnetic order is undecided, since the lowest states are too close to rank with confidence."], "on_the_method": {"known_error": "We have no test on magnets or on bands as narrow as its electrons' and holes', whose masses depend strongly on the functional and the U, and whose real carriers often hop as small polarons."}}, "run_times": {"this_property": ["r²SCAN+U single point with band energies, 4 runs (14 atoms, 288 k-points, spin-polarised): from 40 s (bands at 51 k-points) to 1.8 min (bands at 320 k-points) on 16 vCPUs (Intel Xeon), summing to 4.9 min.", "BoltzTraP2, band interpolation and Boltzmann transport (14 atoms, 4 bands, 46 irreducible k-points): 5 s on 4 vCPUs (Intel Xeon).", "Together these used 78 vCPU-minutes."]}}